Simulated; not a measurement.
{"formula": "Mg2Ni3Ga", "space_group": "R-3m", "property": "phonon-limited electrical resistivity", "method": {"name": "Harmonic phonons and their coupling to the electrons by linear response in r²SCAN, without spin–orbit coupling, and then the Boltzmann equation, whose result our own script scales to the converged plasma energy", "program": "dft", "known_error": "In our tests it gave 0.35 to 1.6 times the measured resistivities of 37 compounds, and typically 0.85 times."}, "notes": ["The mesh of phonons stands for a supercell 11 Å wide. The electrons' smearing of 0.4 eV, with which the phonons were calculated, can hide a weak charge-density wave. For the sums over the Fermi surface, the phonons and their coupling were interpolated onto a much denser mesh.", "The resistivity that is given without an axis is the inverse of the conductivity's mean over directions, the mean free path is a mean too, and the plasma energy a root mean square.", "In our tests on 20 superconductors, λ in r²SCAN was typically 1.5 times the value inferred from experiment."], "caution": "Some of these results are doubtful; see the notes after them.", "values": {"resistivity_300K_microohm_cm": 11, "resistivity_by_axis_300K_microohm_cm": {"a": 17, "c": 6.8}, "resistivity_rise_300K_percent_per_K": 0.37, "resistivity_77K_microohm_cm": 1.4, "resistivity_of_8nm_wire_along_best_of_three_axes_300K_microohm_cm": 19, "current_weighted_mean_free_path_300K_nm": 15, "drude_lifetime_300K_fs": 29, "electronic_thermal_conductivity_by_wiedemann_franz_300K_W_per_m_K": 65, "plasma_energy_eV": 3.8, "plasma_energy_by_axis_eV": {"a": 3.2, "c": 4.9}, "root_mean_square_fermi_speed_1e6_m_per_s": 0.46, "states_of_both_spins_at_fermi_level_per_eV_per_atom": 0.36, "electron_phonon_coupling_lambda": 0.15, "transport_electron_phonon_coupling": 0.15, "phonon_energy_below_which_half_of_the_transport_coupling_lies_meV": 21, "phonon_energy_below_which_half_of_the_resistivity_at_77K_lies_meV": 18}, "structure": {"cell": {"a": 4.971, "c": 11.385}, "sites": [["Mg", "6c", 0, 0, 0.3766], ["Ni", "9d", 0.5, 0, 0.5], ["Ga", "3a", 0, 0, 0]], "relaxed_in": "r²SCAN", "starting_structure": "a calculated one from the Open Quantum Materials Database"}, "ground_state": {"method": "r²SCAN", "program": "dft", "energy_above_hull_meV_per_atom": 0, "magnetic_order": "none"}, "notes_on_the_results": {"notes": ["In μΩ cm, the resistivity is 1207 times the transport coupling, λ_tr, over the square of the plasma energy in eV, times 0.94 for how fully 300 K excites the phonons, and times 0.99 for the rest: the current favours the states that scatter least, and the bands change within kT of the Fermi level. The rise with temperature and the value at 77 K are by Ziman's formula, which at 77 K lay 10 to 80% above the full Boltzmann equation in our tests.", "The wire is a square one along c, the best of three directions at right angles, whose walls scatter every electron diffusely. Wires in other directions may differ: in our two tests on cubic metals, they gave up to 7% more in NiAl, and about twice as much in ReO₃.", "The mean free path isn't scaled to the converged plasma energy, and its convergence with the mesh for the Fermi surface wasn't checked. With an eighth of the points on the mesh for the Fermi surface, the resistivity comes out 1% lower, and the wire's differs by under 1%. The full mesh's density of states is within 3% of the converged one. The phonons' own mesh wasn't refined. At q = (0, 0, 1.5) and q = (0.5, 0, 0.5) in the reciprocal axes of the cell that is given, where a distortion would double the primitive cell, the phonons are merely interpolated, so an instability there could be missed."]}, "run_times": {"this_property": ["r²SCAN single point, 2 runs (6 atoms): 7 s (5×5×5 k-mesh) and 17 s (11×11×11 k-mesh) on 4 vCPUs (Intel Xeon).", "r²SCAN relaxation (6 atoms, 8×8×8 k-mesh, 2 steps): 14 s on 4 vCPUs (Intel Xeon).", "r²SCAN DFPT electron–phonon coupling with its ground state, Boltzmann resistivity and Eliashberg equations (6 atoms, 432 k-points, 16-point q-mesh, 8,192-point fine k- and q-mesh): 18 min on 60 vCPUs (Intel Xeon).", "Together these used 18 vCPU-hours."]}}